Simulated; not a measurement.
{"formula": "CrTi5N6", "space_group": "C2/m", "property": "magnetic moments under pressure", "method": {"name": "r²SCAN, from cells of slightly less and more volume with the shape and atoms relaxed, at 0 K", "program": "dft", "known_error": "In our tests of r²SCAN on three strongly magnetic metals, the net moment's fall with pressure was within 12% of the measured one in two of them, but three times too small in YFe₂, and in 29 crystals whose d ln m/d ln V was 1 or more, another meta-GGA found no magnetic order in half, and typically differed by a factor of two in the rest."}, "notes": ["The remaining notes are on the crystal's structure and ground state.", "r²SCAN can give a metal moments that are too large, or that the real one lacks, and can choose the wrong order."], "values": {"log_moment_slope_with_log_volume": 0.67, "hydrostatic_bulk_modulus_GPa": 289}, "structure": {"cell": {"a": 5.167, "b": 8.958, "c": 5.165, "beta": 109.56}, "sites": [["Cr", "2a", 0, 0, 0], ["Ti", "2d", 0, 0.5, 0.5], ["Ti", "4g", 0, 0.3336, 0], ["Ti", "4h", 0, 0.1625, 0.5], ["N", "4i", 0.2457, 0, 0.7545], ["N", "8j", 0.247, 0.1643, 0.2491]], "relaxed_in": "r²SCAN", "starting_structure": "a calculated one from the Alexandria database"}, "ground_state": {"method": "r²SCAN", "program": "dft", "energy_above_hull_meV_per_atom": 26, "magnetic_order": "antiferromagnetic"}, "notes_on_the_results": {"notes": ["With 2% less and more volume (steps of 0.02 in ln V), and the shape and atoms relaxed, in the same magnetic order, the pressure changes by +6.02 and −5.53 GPa, which is a bulk modulus of 289 GPa. Each 1% of volume changes a by 0.34%, b by 0.34% and c by 0.33%, and the angles too.", "The integral of the spin density's size, which is 0.26 μB per atom, changes by −1.34% when squeezed and by +1.33% when stretched, so d ln m/d ln V is 0.67."]}, "run_times": {"this_property": ["r²SCAN relaxation in a fixed cell, 7 runs (24 atoms, 448 k-points, spin-polarised): from 42 s to 4.2 min (both of those: 3 steps) on 16 vCPUs, summing to 12 min."]}}